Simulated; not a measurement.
{"formula": "YAlSi", "space_group": "Cmcm", "property": "surface energy and work function", "of": {"face": "(0 0 1)", "terminations": ["YSi, with Al at 1.43 Å beneath it as cut", "Al, with YSi at 1.43 Å beneath it as cut"]}, "method": {"name": "r²SCAN on a slab", "program": "dft", "known_error": "In our r²SCAN tests, work functions were 0.2 eV too low on average and up to 0.7 (37 faces of 16 crystals), and five elements' mean surface energies within 21% of measurement; compounds' are untested."}, "notes": ["The surface stress is rough: in our test on one face of a metal, it went from 0.8 to 1.9 N/m with the mesh and the thickness.", "The slab's two sides differ, so its energy and stress are their means, and any pair of numbers is in the order of the terminations.", "The slab is bare and stoichiometric. A learned potential (PET-OMat) chose its cut and starting positions, from which r²SCAN relaxed it, with its middle held. A reconstruction may have been missed, and no other thickness was tried."], "values": {"mean_surface_energy_J_per_m2": 1.26, "work_function_eV": [3.57, 4.32], "mean_tensile_surface_stress_averaged_over_directions_N_per_m": 1.1, "outer_atoms_move_out_from_slab_middle_A": [{"Y": -0.06, "Si": 0.0}, {"Al": -0.19}]}, "structure": {"cell": {"a": 3.986, "b": 10.328, "c": 5.709}, "sites": [["Y", "4c", 0, 0.3052, 0.25], ["Al", "4a", 0, 0, 0], ["Si", "4c", 0, 0.5985, 0.25]], "relaxed_in": "r²SCAN", "starting_structure": "a measured one from the Crystallography Open Database", "slab": {"atoms": 18, "thickness_A": 17.1, "surface_cell": {"a": 3.99, "b": 5.54, "gamma": 68.9}}}, "ground_state": {"method": "r²SCAN", "program": "dft", "energy_above_hull_meV_per_atom": 0, "magnetic_order": "none"}, "notes_on_the_results": {"notes": ["The cut breaks 14.6 Y–Al (3.17 to 3.46 Å), 9.7 Al–Si (2.65 Å), 9.7 Y–Si (3.02 Å), 9.7 Y–Y (3.66 Å) and 4.9 Al–Al (2.85 Å) bonds per nm², for the two new faces together.", "Another cut of this face gives 1.26 J/m²."]}, "run_times": {"this_property": ["The learned potential PET-OMat, first guess at the structure, which DFT may not use (6 atoms): 8 s on 4 vCPUs (AMD EPYC).", "The learned potential PET-OMat, screening and relaxations of candidate slabs, 3 runs (at most 112 atoms): from 29 s (1 face) to 94 s (13 faces) on 16 vCPUs (Intel Xeon), summing to 2.6 min.", "r²SCAN relaxation in a fixed cell, 5 runs (cell with vacuum): from 94 s (18 atoms, 70 k-points, 5 steps) to 3.0 min (36 atoms, 35 k-points, 5 steps) on 16 vCPUs, summing to 11 min.", "r²SCAN single point, 10 runs: from 9 s (6 atoms, 2,352 k-points) to 59 s (36 atoms, 84 k-points, cell with vacuum) on 16 vCPUs, summing to 4.5 min.", "Together these used 4.8 vCPU-hours.", "These runs were for 5 cuts of its faces together."]}}